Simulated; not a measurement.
{"property": "binding energies and charge levels of a defect pair", "host": "β-Ga₂O₃", "formula": "Ga2O3", "space_group": "C2/m", "defect": "Be on a site of Ga next to S on a site of O", "symbol": "Be_Ga–S_O", "method": "The defects' values and the gaps are calculated by DFT, and not measured. The main ones are the hybrid HSE06's, with PBE0's and r²SCAN's beside them where those were obtained. The program is the DFT code, a plane-wave PAW code, at 420 eV, with one mean-value k-point in each supercell. In every functional the cell is held at r²SCAN's lattice, and the host's sites and the distances between them are r²SCAN's. At each charge r²SCAN relaxed many starts in the small cell (sites, bonds made or broken, spins and random moves), and the best of those in the main cell. HSE06 then relaxed the best few at the charges that might be stable, with further starts where a carrier might settle on one atom. PBE0, whose gap is wider, relaxed HSE06's lowest states again. Charged cells have Kumagai and Oba's correction (Phys. Rev. B 89, 195205), by our own code, with the static permittivity. Band edges are the perfect crystal's in the same functional, a hybrid's from a coarse mesh plus r²SCAN's change to a fine one, and they aren't shifted to the measured gap. As a check of the size, r²SCAN's lowest structures were relaxed again in the large cell. There is no spin–orbit coupling, dispersion term or vibrational energy. Each run's spin is collinear and fixed. Open shells with no net spin were tried only on dangling bonds in a covalent crystal, or where some moments had turned over by themselves. Holes on separate anions were mostly tried only with parallel spins, so their net spin is undecided.", "known_error": "Against 60 measured levels of pairs, most of them in Si and none a deep one in an oxide, this method's HSE06 missed by 0.09 eV on average and by at most 0.42, so close levels or spins may be in the wrong order, and 14 of the 60 came out metastable or at or beyond a band's edge. Against 18 measured binding energies HSE06 missed by 0.21 eV on average and by at most 0.74, nearly always binding too strongly. Other functionals' values weren't checked against measurements. Levels in wide-gap oxides and nitrides are probably less sure, since they move with the share of exact exchange. The large cell moved about 95% of r²SCAN's levels and bindings by 0.09 eV or less, though it tends to move a layered host's further. Searching 61 defects again, with three times the random moves, found a lower state in HSE06 for 5 of them, by 0.2 to 0.5 eV, and at 7 of 183 stable charges.", "definitions": "The two parts are nearest neighbours of their kinds of site, and an interstitial lies beside its partner or on an atom beside it. A binding energy is the separate parts' energy less the pair's, so it's positive where they attract. At a fixed charge the parts share it in the cheapest way that their counted states allow, which may leave a hole (h⁺) or an electron (e⁻) to the crystal. At a given Fermi level each has its own stable charge, and electrons come and go at that level. A neutral defect is the lowest of its neutral state and its charged ones with their carriers given to the crystal, at the band's edge or self-trapped. Each charge has the lowest sites, shape and spin that were found for it, so a level may join states on unlike sites. Levels are thermodynamic. Stable charges, structures and unlabelled values are HSE06's. A level at or just beyond an edge is of a localised state, and may lie inside the real gap, above all where HSE06's is too narrow. Another functional's values are for the same charges, from its own valence band, and may lie outside its own gap. They're left out where no such state was obtained in it, or its lowest isn't counted. A state isn't counted if a carrier has over 30% of its weight spread on the far half of the atoms, so shallow, hydrogen-like levels are missing, and such a donor or acceptor shows as charged across the gap. Nor is one in which the host breaks down at an extreme charge, by joining its anions with more holes than the parts bring or by further atoms leaving their sites, though most that have a milder charge's shape do count, as do most pairs with v_O at +2. Such states weren't searched in full. A state's energy is its cell's less the perfect cell's, with its electrons exchanged at the valence band's top and no reservoir for its atoms. Its nearest atoms are in Å from its middle. An atom's moment is the spin in its share of the cell, which can be a neighbour's dangling bond's. A small v is a vacancy.", "notes_with_values_in_HSE06_unless_they_name_another_method": ["Some of these results are doubtful; see the notes after them."], "band_gap_eV": {"HSE06": 4.18, "PBE0": 4.9, "r2SCAN": 3.03}, "binding_energies": {"at_fixed_charge": [{"reaction": "Be_Ga(-1) + S_O(+4) → Be_Ga–S_O(+3)", "binding_eV": {"HSE06": 2.72, "PBE0": 2.73, "r2SCAN": 2.65, "r2SCAN_in_the_large_cell": 2.59}}, {"reaction": "Be_Ga(-1) + S_O(+2) → Be_Ga–S_O(+1)", "binding_eV": {"HSE06": 1.53, "PBE0": 1.52, "r2SCAN": 1.48, "r2SCAN_in_the_large_cell": 1.47}}, {"reaction": "Be_Ga(-1) + S_O(0) → Be_Ga–S_O(-1)", "binding_eV": {"HSE06": 0.44, "PBE0": 0.44, "r2SCAN": 0.42, "r2SCAN_in_the_large_cell": 0.4}}], "by_fermi_level_in_HSE06": [{"fermi_level": "the host's own trapped hole's", "reaction": "Be_Ga(+1) + S_O(+4) + 2 e⁻ → Be_Ga–S_O(+3)", "binding_eV": {"HSE06": 1.45}}, {"fermi_level": "mid-gap", "reaction": "Be_Ga(-1) + S_O(0) → Be_Ga–S_O(+1) + 2 e⁻", "binding_eV": {"HSE06": 0.45}}, {"fermi_level": "the conduction band's bottom", "reaction": "Be_Ga(-1) + S_O(0) → Be_Ga–S_O(-1)", "binding_eV": {"HSE06": 0.44}}], "between_neutral_defects_in_HSE06": {"binding_eV": {"HSE06": 1.2}, "with_their_carriers_in_the_crystal": []}, "further_apart_in_r2SCAN": {"charge": -1, "about": "Some pairings beyond nearest neighbours, on the nearest pair's kinds of site, each relaxed once at its spin, with no search. A negative energy means that it's bound more strongly.", "pairings": [{"sites_apart_Å": 3.3, "energy_above_the_nearest_pair_eV": {"r2SCAN": 0.4}}, {"sites_apart_Å": 3.3, "energy_above_the_nearest_pair_eV": {"r2SCAN": 0.57}}, {"sites_apart_Å": 3.55, "energy_above_the_nearest_pair_eV": {"r2SCAN": 0.46}}, {"sites_apart_Å": 4.29, "energy_above_the_nearest_pair_eV": {"r2SCAN": 0.33}}, {"sites_apart_Å": 4.49, "energy_above_the_nearest_pair_eV": {"r2SCAN": 0.37}}]}}, "stable_charges_in_HSE06": [3, 1, -1], "charge_transition_levels": [{"transition": "(+3/+1)", "above_valence_band_eV": {"HSE06": 1.78, "PBE0": 2.17, "r2SCAN": 0.83, "r2SCAN_in_the_large_cell": 0.82}, "below_conduction_band_in_HSE06_eV": 2.4}, {"transition": "(+1/-1)", "above_valence_band_eV": {"HSE06": 2.09, "PBE0": 2.48, "r2SCAN": 1.17, "r2SCAN_in_the_large_cell": 1.17}, "below_conduction_band_in_HSE06_eV": 2.09}], "levels_of_metastable_charges_between": [{"transition": "(+3/+2)", "above_valence_band_eV": {"HSE06": 2.39, "r2SCAN": 1.25}, "below_conduction_band_in_HSE06_eV": 1.79}, {"transition": "(+2/+1)", "above_valence_band_eV": {"HSE06": 1.17, "r2SCAN": 0.42}, "below_conduction_band_in_HSE06_eV": 3.02}, {"transition": "(+1/0)", "above_valence_band_eV": {"HSE06": 2.23, "r2SCAN": 1.12}, "below_conduction_band_in_HSE06_eV": 1.95}, {"transition": "(0/-1)", "above_valence_band_eV": {"HSE06": 1.95, "r2SCAN": 1.22}, "below_conduction_band_in_HSE06_eV": 2.23}], "parts_alone": {"Be_Ga": {"stable_charges_in_HSE06": [1, 0, -1], "charge_transition_levels": [{"transition": "(+1/0)", "above_valence_band_eV": {"HSE06": 0.55, "PBE0": 0.94, "r2SCAN": -0.1, "r2SCAN_in_the_large_cell": -0.08}, "below_conduction_band_in_HSE06_eV": 3.63}, {"transition": "(0/-1)", "above_valence_band_eV": {"HSE06": 1.2, "PBE0": 1.59, "r2SCAN": 0.4, "r2SCAN_in_the_large_cell": 0.39}, "below_conduction_band_in_HSE06_eV": 2.99}]}, "S_O": {"stable_charges_in_HSE06": [4, 2, 0], "charge_transition_levels": [{"transition": "(+4/+2)", "above_valence_band_eV": {"HSE06": 1.18, "PBE0": 1.57, "r2SCAN": 0.25, "r2SCAN_in_the_large_cell": 0.26}, "below_conduction_band_in_HSE06_eV": 3.0}, {"transition": "(+2/0)", "above_valence_band_eV": {"HSE06": 1.55, "PBE0": 1.94, "r2SCAN": 0.64, "r2SCAN_in_the_large_cell": 0.64}, "below_conduction_band_in_HSE06_eV": 2.63}], "levels_of_metastable_charges_between": [{"transition": "(+4/+3)", "above_valence_band_eV": {"HSE06": 1.83, "r2SCAN": 0.7}, "below_conduction_band_in_HSE06_eV": 2.35}, {"transition": "(+3/+2)", "above_valence_band_eV": {"HSE06": 0.53, "r2SCAN": -0.2}, "below_conduction_band_in_HSE06_eV": 3.65}, {"transition": "(+2/+1)", "above_valence_band_eV": {"HSE06": 2.06, "PBE0": 2.45, "r2SCAN": 0.9, "r2SCAN_in_the_large_cell": 0.9}, "below_conduction_band_in_HSE06_eV": 2.13}, {"transition": "(+1/0)", "above_valence_band_eV": {"HSE06": 1.05, "PBE0": 1.43, "r2SCAN": 0.38, "r2SCAN_in_the_large_cell": 0.38}, "below_conduction_band_in_HSE06_eV": 3.14}]}}, "states": [{"method": "HSE06", "charge": 3, "stable_for_fermi_levels_eV": [0.0, 1.78], "net_spin_μB": 0, "structure": "One Be lies 0.99 Å from a 6-fold site of Ga, with 3 O at 1.59 to 1.65 Å and 1 S at 2.12 Å. One S lies between the sites, with 2 O at 1.56 to 1.57 Å, 1 Be at 2.12 Å and 1 Ga at 2.49 Å. A 4-fold site of O is empty, 2.50 Å from the Be and 1.59 Å from the S. Those two atoms are 2.12 Å apart.", "energy_eV": {"HSE06": 3350.022}, "of_which_Kumagai_Oba_correction_eV": 1.227, "nearest_atoms": ["Be -1.36 0.00 0.50", "S 0.23 0.00 -0.90", "O -0.17 1.30 -1.67", "O -0.17 -1.30 -1.67", "O -2.58 0.00 -0.52", "O -0.97 -1.44 1.20", "O -0.98 1.44 1.20", "Ga 2.70 -0.01 -1.21", "Ga 0.90 1.66 1.97", "Ga 0.90 -1.66 1.98", "O -3.23 0.00 2.12", "O 0.67 0.00 2.89"], "next_state_found": {"method": "HSE06", "higher_by_eV": {"HSE06": 0.03}, "net_spin_μB": 0, "structure": "One Be lies between the sites, with 4 O at 1.52 to 1.75 Å and 2 Ga at 2.32 to 2.41 Å. One S lies 0.75 Å from a 4-fold site of Ga, with 2 O at 1.57 to 1.60 Å and 1 Ga at 2.35 Å. A 3-fold site of O is empty, 3.24 Å from the Be and 1.25 Å from the S. Those two atoms are 2.56 Å apart. Of the host's other atoms, these have drawn apart: O–Ga from 2.08 to 2.85 Å."}}, {"method": "HSE06", "charge": 2, "stable_for_fermi_levels_eV": null, "net_spin_μB": 1, "structure": "One Be lies 0.59 Å from a 4-fold site of Ga, with 3 O at 1.58 to 1.62 Å and 1 S at 2.20 Å. One S lies 0.77 Å from a 3-fold site of O, with 1 O at 1.59 Å, 1 Be at 2.20 Å and 1 Ga at 2.45 Å. Those two atoms are 2.19 Å apart. Of the host's other atoms, these have drawn apart: Ga–O from 1.94 to 2.97 Å. Its largest moments, in μB, are 0.58 on S, 0.16 on O and 0.10 on O.", "energy_eV": {"HSE06": 3352.415}, "of_which_Kumagai_Oba_correction_eV": 0.525}, {"method": "HSE06", "charge": 1, "stable_for_fermi_levels_eV": [1.78, 2.09], "net_spin_μB": 0, "structure": "One Be lies 0.50 Å from a 4-fold site of Ga, with 3 O at 1.60 to 1.66 Å and 1 S at 2.14 Å. One S lies 0.64 Å from a 3-fold site of O, with 1 O at 1.69 Å, 1 Be at 2.14 Å and 2 Ga at 2.34 to 2.64 Å. Those two atoms are 2.14 Å apart. Of the host's other atoms, these have drawn apart: Ga–O from 1.94 to 3.00 Å.", "energy_eV": {"HSE06": 3353.582}, "of_which_Kumagai_Oba_correction_eV": 0.117, "nearest_atoms": ["Be 0.52 0.09 0.93", "S -0.52 -0.09 -0.93", "O 1.33 1.47 0.79", "O 1.36 -1.28 0.88", "O -0.87 0.14 1.83", "O -1.99 -0.83 -0.53", "Ga 0.31 -1.53 -2.58", "Ga 0.25 1.76 -2.64"], "next_state_found": {"method": "HSE06", "higher_by_eV": {"HSE06": 0.4}, "net_spin_μB": 0, "structure": "One Be lies 0.70 Å from a 4-fold site of Ga, with 3 O at 1.54 to 1.60 Å and 1 S at 2.23 Å. One S lies 0.43 Å from a 3-fold site of O, with 1 O at 1.72 Å, 1 Be at 2.23 Å and 2 Ga at 2.29 to 2.49 Å. Those two atoms are 2.23 Å apart. Of the host's other atoms, these have drawn apart: Ga–O from 1.94 to 2.96 Å."}}, {"method": "HSE06", "charge": 0, "stable_for_fermi_levels_eV": null, "net_spin_μB": 1, "structure": "One Be lies 0.56 Å from a 4-fold site of Ga, with 3 O at 1.61 to 1.62 Å and 1 S at 2.17 Å. One S lies 0.33 Å from a 3-fold site of O, with 1 Be at 2.17 Å, 2 Ga at 2.32 Å and 8 O at 2.80 to 2.99 Å. Those two atoms are 2.17 Å apart. Its largest moments, in μB, are 0.73 on S.", "energy_eV": {"HSE06": 3355.816}, "of_which_Kumagai_Oba_correction_eV": 0}, {"method": "HSE06", "charge": -1, "stable_for_fermi_levels_eV": [2.09, 4.18], "net_spin_μB": 0, "structure": "One Be lies 0.37 Å from a 4-fold site of Ga, with 3 O at 1.62 to 1.68 Å and 1 S at 2.13 Å. One S lies 0.41 Å from a 3-fold site of O, with 1 Be at 2.13 Å, 2 Ga at 2.25 to 2.26 Å and 2 O at 2.87 Å. Those two atoms are 2.13 Å apart.", "energy_eV": {"HSE06": 3357.768}, "of_which_Kumagai_Oba_correction_eV": 0.166, "nearest_atoms": ["Be 0.45 0.00 0.96", "S -0.45 0.00 -0.96", "O 1.31 1.38 0.98", "O 1.31 -1.39 0.98", "O -0.90 -0.01 1.95", "Ga 0.26 -1.60 -2.38", "Ga 0.26 1.59 -2.40"]}], "search": {"charges_tried": [-3, -2, -1, 0, 1, 2, 3, 4, 5], "r2SCAN_relaxations_in_the_small_cell": 484, "r2SCAN_relaxations_in_the_main_cell": 48, "HSE06_relaxations": 26}, "host_crystal": {"lattice": "relaxed in r²SCAN", "primitive_cell_Å": ["0.0000 3.0389 0.0000", "-1.3883 0.0000 5.6397", "6.1273 -1.5195 0.0024"], "atoms_Å": ["Ga 0.7000 0.0000 1.6630", "Ga 4.0390 1.5195 3.9792", "Ga 3.9246 0.0000 1.0480", "Ga 0.8144 1.5195 4.5941", "O 1.1667 0.0000 3.4363", "O 3.5723 1.5195 2.2059", "O 2.0360 0.0000 0.3591", "O 2.7030 1.5195 5.2830", "O 5.0319 0.0000 4.2674", "O -0.2929 1.5195 1.3748"], "static_permittivity_in_r2SCAN_xx_yy_zz": [10.2, 10.4, 12.2], "supercells": {"small": {"atoms": 80, "nearest_image_Å": 9.5}, "main": {"atoms": 170, "nearest_image_Å": 12.6, "matrix": [[-2, -2, -1], [-4, 1, 0], [1, -1, -2]], "k_point": [0.23, -0.188, -0.083]}, "large": {"atoms": 340, "nearest_image_Å": 16.3}}}, "notes_on_the_results": {"notes_with_values_in_HSE06_unless_they_name_another_method": ["Be_Ga–S_O(+4) has a state in which atoms of the host have joined or left their sites, which isn't counted, whether the host or a guest holds the further holes. It would lie under the less positive charges for a Fermi level below 1.54 eV.", "Be_Ga–S_O(+5) has a state in which atoms of the host have joined or left their sites, which isn't counted, whether the host or a guest holds the further holes. It would lie under the less positive charges for a Fermi level below 1.80 eV.", "Be_Ga(+2) has a state in which atoms of the host have joined or left their sites to take the further holes, which isn't counted. It would lie under the less positive charges for a Fermi level below 0.79 eV.", "S_O(+4) has a charge correction of 2.5 eV, so its energy is less sure.", "S_O(+4) has a state in which atoms of the host have joined or left their sites, which isn't counted, whether the host or a guest holds the further holes. It would lie under the less positive charges for a Fermi level below 1.31 eV. The state that is given lies 0.26 eV above it.", "S_O(+5) has a state in which atoms of the host have joined or left their sites, which isn't counted, whether the host or a guest holds the further holes. It would lie under the less positive charges for a Fermi level below 1.03 eV.", "S_O(+6) has a state in which atoms of the host have joined or left their sites, which isn't counted, whether the host or a guest holds the further holes. It would lie under the less positive charges for a Fermi level below 1.29 eV.", "In HSE06 the host traps a hole by itself, 0.24 eV from the band's edge, so a further one that a defect holds no more than 0.05 eV deeper isn't counted."]}, "run_times": ["search of many r²SCAN relaxations, four at a time, in the small cell, 11 runs (80 atoms): 738 to 1,704 s each on 16 vCPUs (AMD EPYC).", "r²SCAN relaxation, in the main cell, 54 runs: 52 to 343 s each on 8 vCPUs (AMD EPYC).", "HSE06 band edges, in the primitive cell (10 atoms): 16 s on 32 vCPUs (AMD EPYC).", "r²SCAN band edges, in the primitive cell, 2 runs (10 atoms): 4 to 44 s each on 32 vCPUs (AMD EPYC).", "HSE06 relaxation, in the main cell, 27 runs: 7 to 29 s each on one H100.", "r²SCAN relaxation, in the large cell: 58 s on 32 vCPUs (AMD EPYC).", "r²SCAN relaxation, in the large cell, 4 runs: 7 to 14 s each on one H100.", "PBE0 relaxation, in the main cell, 5 runs: 6 to 10 s each on one H100.", "PBE0 band edges, in the primitive cell (10 atoms): 13 s on 32 vCPUs (AMD EPYC)."]}